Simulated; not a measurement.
{"formula": "BaMg2BiSb", "space_group": "P3m1", "property": "Pockels effect", "method": {"name": "r²SCAN perturbation theory for χ⁽²⁾, the Raman tensors and the Born charges, and r²SCAN+rVV10 finite displacements for the vibrations at Γ, in a clamped cell at 0 K and at low optical frequency", "program": "The DFT code, with our own scripts for combining those by Veithen, Gonze and Ghosez's formula", "known_error": "In our tests on three crystals whose gaps in r²SCAN are under 1.5 eV, CdSe's r was 0.9 times the measured one, GaAs's 1.4 times, and CuCl's had the wrong sign."}, "notes": ["r is in Voigt's notation, with x along a and z along c. Symmetry gives the entries that aren't listed, and all change sign in the inverted crystal.", "Each largest value is over all polarisations of the light and directions of the field. The field's sense, which isn't given, is the one that makes r positive, and its parts' signs follow that.", "A field E changes the refractive index n by −n³rE/2.", "If spin–orbit coupling, which this response leaves out, makes the real gap narrower than r²SCAN's is without it, the electrons' response is probably larger, and if it closes or inverts the gap these values don't hold.", "The tests that give the known error had no compound of Bi.", "The remaining notes are on the crystal's structure and ground state.", "Without spin–orbit coupling, the gap in r²SCAN+rVV10 of a compound of Pb, Bi or Po can be far wider than the real one, as it is in PbTe and Bi₂Te₃.", "With spin–orbit coupling a gap in r²SCAN+rVV10 is usually too narrow, so it needn't be nearer the real one than the gap without."], "structure": {"cell": {"a": 4.817, "c": 8.196}, "sites": [["Ba", "1a", 0, 0, 0], ["Mg", "1b", "1/3", "2/3", 0.3712], ["Mg", "1c", "2/3", "1/3", 0.6168], ["Bi", "1b", "1/3", "2/3", 0.7319], ["Sb", "1c", "2/3", "1/3", 0.2647]], "relaxed_in": "r²SCAN+rVV10", "starting_structure": "a calculated one from the Open Quantum Materials Database"}, "values": {"largest_r_pm_per_V": 0.59, "largest_n3r_pm_per_V": 17.5, "largest_n3r_over_the_permittivity_along_the_field_pm_per_V": 1.08, "of_the_largest_r": {"light_polarised": "along c", "field": "along c", "electrons_part_pm_per_V": 0.53, "ions_part_pm_per_V": 0.06, "clamped_permittivity_along_the_field": 16.2, "vibrations_that_give_most": [{"frequency_cm-1": 111, "part_pm_per_V": -0.65, "kinetic_energy": "68% on Sb and 22% on Ba"}, {"frequency_cm-1": 97, "part_pm_per_V": 0.45, "kinetic_energy": "49% on Bi and 48% on Ba"}, {"frequency_cm-1": 213, "part_pm_per_V": 0.17, "kinetic_energy": "98% on Mg"}]}, "r_pm_per_V": {"r33": 0.59, "r13": -0.4, "r22": 0.17, "r51": 0.15}, "electrons_parts_pm_per_V": {"r33": 0.53, "r13": 0.14, "r22": 0.2, "r51": 0.14}, "ions_parts_pm_per_V": {"r33": 0.06, "r13": -0.54, "r22": -0.03, "r51": 0.01}, "refractive_indices_for_light_polarised": {"across c": 3.094, "along c": 3.098}}, "ground_state": {"method": "r²SCAN+rVV10", "program": "dft", "energy_above_hull_meV_per_atom": 2, "magnetic_order": "none"}, "notes_on_the_results": {"notes": ["The electrons' response keeps r²SCAN's own gap, which is about 1.2 eV on its k-mesh, though a mesh can miss the band edges. The cell is clamped, as above its acoustic resonances, so the part that a piezoelectric strain adds is left out.", "The product n³r is largest for about the same light and field as r.", "The ratio of n³r to the clamped permittivity along the field is largest for about the same light and field as r."]}, "run_times": {"this_property": ["r²SCAN DFPT Raman tensors and χ⁽²⁾ with their ground state (5 atoms, 75 k-points, 1,352-point k-mesh for the density and further k-points of its own for the field's response): 2.8 min on 16 vCPUs (AMD EPYC).", "r²SCAN+rVV10 finite-difference Γ-point phonons with their ground state (5 atoms, 196 k-points): 24 s on 16 vCPUs (AMD EPYC).", "r²SCAN DFPT permittivity and Born charges with their ground state (5 atoms, 196 k-points, 405-point k-mesh for the density and further k-points of its own for the field's response): 33 s on 16 vCPUs (AMD EPYC).", "Together these used 60 vCPU-minutes."]}}